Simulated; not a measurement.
{"formula": "BaGeSiS4", "space_group": "P2_1/m", "property": "point defect", "of": {"defect": "Ga on Ge's site"}, "method": {"name": "HSE06 supercell at one k-point, with the atoms held where r²SCAN+rVV10 left them after a search in PBEsol, and corrected for its size", "program": "VASP 6.6.1, with our DFT code for the band gap and the permittivities, and pydefect 0.10.1 for the correction", "known_error": "Twenty donors' levels were 0.13 eV from measured ones on average, but the eight deeper than 0.1 eV were 0.3 off and the worst 1.2."}, "notes": ["Charges from +1 to −1 were calculated, in a supercell of 56 atoms whose images lie 11.0 Å apart. There, at one k-point, VASP relaxed eight defect structures with PBEsol, and then, with r²SCAN+rVV10, the best at each charge that the defect held. A relaxation stops, often at its first step in the second functional, once it is predicted to gain under 4 meV more in the first or 8 meV in the second, and that gain is counted. One that runs out of steps may have up to 50 meV left. The size correction (after Kumagai and Oba) uses a static permittivity of 7.6 to 13.4 by axis.", "Only the nearest neighbours are listed, so longer bonds may be left out.", "The remaining notes are on the crystal's structure and ground state.", "The gap in r²SCAN+rVV10 is typically 20 to 30% too narrow, by our tests."], "caution": "Some of these results are doubtful; see the notes after them.", "structure": {"cell": {"a": 7.4, "b": 6.544, "c": 7.726, "beta": 108.05}, "sites": [["Ba", "2e", 0.0119, 0.25, 0.2468], ["Ge", "2e", 0.4877, 0.25, 0.2361], ["Si", "2e", 0.3089, 0.25, 0.7722], ["S", "2e", 0.0718, 0.25, 0.8645], ["S", "2e", 0.585, 0.25, 0.9694], ["S", "4f", 0.2857, 0.5049, 0.5933]], "relaxed_in": "r²SCAN+rVV10", "starting_structure": "a calculated one from the Alexandria database"}, "values": {"host_band_gap_eV": 3.4, "stable_charges": [1, -1], "transition_levels": [{"charges": "+1/-1", "above_valence_band_eV": 1.8, "below_conduction_band_eV": 1.6}]}, "ground_state": {"method": "r²SCAN+rVV10", "program": "our DFT code", "energy_above_hull_meV_per_atom": 30, "magnetic_order": "none"}, "notes_on_the_results": {"notes": ["VASP then ran HSE06 on three of the defect's structures and on the perfect cell, with the atoms held. Those are the states that were stable in r²SCAN or might become so, and the hybrid hasn't tested any other charge. The valence-band top is the perfect cell's highest level, moved by r²SCAN's step from its k-point to the true top, and the gap of 3.4 eV is HSE06's by our DFT code.", "As the Fermi level rises through the gap, the defect's charge goes from +1 to −1. (+1/−1) lies 1.80 eV above the valence-band top and 1.60 eV below the conduction-band bottom. It takes more than one electron at once (negative U), and there the charge 0 lies 0.26 eV higher.", "Counting from the valence-band top, the study from r²SCAN+rVV10's energies, in the same gap, has (+1/−1) at 1.68 eV.", "At a charge of −1, it has 3 S at 2.53 to 2.57 Å, where Ge had 3 S at 2.39 Å. At a charge of +1, it has 4 S at 2.27 to 2.32 Å, where Ge had 3 S at 2.39 Å, and lies 0.7 Å off the site, and one S atom has moved 1.3 Å towards the defect's site.", "HSE06 often makes so wide a gap too narrow, by a few tenths of an eV or, in the widest, by over 2 eV, so levels may lie further from one edge or both than is given, and one just inside the true gap may be missed."]}, "run_times": {"this_property": ["Our DFT code, r²SCAN single point (14 atoms, 24 k-points): 8 s on 4 vCPUs (Intel Xeon).", "Our DFT code, r²SCAN single point (14 atoms, 120 k-points): 7 s on 16 vCPUs (Intel Xeon).", "Our DFT code, r²SCAN single point with band energies, 2 runs (14 atoms, 24 k-points): 7 s (bands at 40 k-points) and 20 s (bands at 85 k-points) on 16 vCPUs (Intel Xeon).", "Our DFT code, r²SCAN single point with band energies, 3 runs (14 atoms): from 15 s (24 k-points, bands at 20 k-points) to 22 s (24 k-points, bands at 36 k-points) on 4 vCPUs (Intel Xeon), summing to 54 s.", "Our DFT code, HSE06 single point with band energies (14 atoms, 24 k-points, bands at 4 k-points): 6.1 min on 16 vCPUs (Intel Xeon).", "Our DFT code, r²SCAN DFPT Γ-point phonons, permittivity and Born charges with their ground state (14 atoms, 40 k-points, 144-point k-mesh for the field's response in a reduced basis): 6.1 min on 16 vCPUs (Intel Xeon).", "pydefect, finite-size charge corrections, 9 runs: 2 to 4 s each on 4 vCPUs (Intel Xeon), summing to 23 s.", "Its runs, timed or not, include those on the perfect crystal, and the semilocal search for the defect's structures."]}}